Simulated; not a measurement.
{"formula": "Bi4Ge3O12", "space_group": "I-43d", "property": "point defect", "of": {"defect": "interstitial Ge"}, "method": {"name": "r²SCAN supercell at one k-point, searched from several starting structures in PBEsol, relaxed in VASP, given its energies by single points in our DFT code, corrected for its size, and set against HSE06's band edges", "program": "VASP 6.6.1 for the supercells' structures, with our DFT code for their energies, our DFT code for the band edges and the permittivity, and pydefect 0.10.1 for the correction", "known_error": "This sort of defect wasn't checked systematically, but donors' levels deeper than 0.1 eV were 0.4 eV from measured ones on average, and anion vacancies' 0.6 eV; formation energies were 0.5 eV off for Schottky and Frenkel pairs, nearly all in halides, and a like calculation of neutral oxygen vacancies was 0.8 eV off. All those tests but the oxygen vacancies' had VASP's energies for the supercells, and not our DFT code's. The cells weren't relaxed again in our DFT code, which would usually change the energies only slightly. A capture's relaxation and emission peak are more sensitive to that."}, "notes": ["Charges from +4 to −4 were calculated, in a supercell of 76 atoms whose images lie 10.5 Å apart. There, at one k-point, VASP relaxed 30 defect structures with PBEsol, and then, with r²SCAN, the best at each charge that the defect held. A relaxation stops, often at its first step in the second functional, once it is predicted to gain under 4 meV more in the first or 8 meV in the second, and that gain is counted. One that runs out of steps may have up to 50 meV left. The size correction (after Kumagai and Oba) uses a static permittivity of 15.5.", "The remaining notes are on the crystal's structure and ground state.", "With spin–orbit coupling a gap in r²SCAN is usually too narrow, so it needn't be nearer the real one than the gap without."], "caution": "Some of these results are doubtful; see the notes after them.", "values": {"host_band_gap_eV": 4.96, "stable_charges": [4, 2, 0, -2, -3, -4], "transition_levels": [{"charges": "+4/+2", "above_valence_band_eV": 2.02, "below_conduction_band_eV": 2.93}, {"charges": "+2/0", "above_valence_band_eV": 2.85, "below_conduction_band_eV": 2.1}, {"charges": "0/-2", "above_valence_band_eV": 3.69, "below_conduction_band_eV": 1.26}, {"charges": "-2/-3", "above_valence_band_eV": 4.03, "below_conduction_band_eV": 0.93}, {"charges": "-3/-4", "above_valence_band_eV": 4.35, "below_conduction_band_eV": 0.6}], "formation_energy_with_fermi_level_at_valence_band_top_eV": {"+4": -6.02, "+3": -3.2, "+2": -1.97, "+1": 1.0, "0": 3.73, "-1": 7.66, "-2": 11.12, "-3": 15.15, "-4": 19.5}, "formation_energy_with_fermi_level_in_mid_gap_eV": 2.98, "growth_for_these_energies": {"favours_the_defect": "most", "chemical_potentials_from_elements_at_0_K_eV": {"Ge": -0.76}, "in_equilibrium_with": ["elemental Bi", "solid GeO₂ from the Materials Project"]}, "opposite_growth": {"chemical_potentials_from_elements_at_0_K_eV": {"Ge": -3.59}, "in_equilibrium_with": ["O₂ gas at 1000 K and 1 bar", "solid Bi₁₂GeO₂₀ from the Materials Project"], "adds_to_formation_energy_eV": 2.83}, "unpaired_electrons": {"+4": 0, "+2": 0, "0": 0, "-2": 0, "-3": 1, "-4": 0}, "capture_of_a_carrier": {"charge_before": 0, "captures": "hole", "zero_phonon_line_eV": 2.73, "relaxation_energy_eV": 1.84, "mean_phonon_energy_meV": null, "huang_rhys_factor": null, "classical_barrier_to_nonradiative_capture_eV": null, "emission_peak_if_radiative_eV": 0.9, "emission_width_at_300_K_eV": 0.75}}, "structure": {"cell": {"a": 10.543}, "sites": [["Bi", "16c", 0.0865, 0.0865, 0.0865], ["Ge", "12a", 0.375, 0, 0.25], ["O", "48e", 0.0383, 0.1238, 0.6804]], "relaxed_in": "r²SCAN", "starting_structure": "a measured one from the Crystallography Open Database"}, "ground_state": {"method": "r²SCAN", "program": "our DFT code", "energy_above_hull_meV_per_atom": 0, "magnetic_order": "none"}, "notes_on_the_results": {"notes": ["Aligned by the mean electrostatic potential, HSE06's valence-band top lies 0.51 eV below r²SCAN's, and its conduction-band bottom 0.27 eV above r²SCAN's, whose gap is 4.17 eV with the supercell's settings. These values leave out spin–orbit coupling, which narrows the ground state's gap by 0.47 eV. Unless it is said below, a deep level stays put while those edges move, so its depth changes by that edge's shift.", "The formation energies and levels are from single points in our DFT code with r²SCAN, at the same k-point, on the structures that VASP relaxed: the perfect cell's and the defect's at charges of +4, +3, +2, +1, 0, −1, −2, −3 and −4. The elements' energies are our DFT code's too, as the chemical potentials are. The structures, the spins, the orbitals that decide which states count and the relaxation that follows a capture are VASP's. So are r²SCAN's own gap and band edges above, and the energy by which the perfect crystal traps a carrier, which therefore compares only roughly with the energies here.", "The level (+4/+2) takes more than one electron at once (negative U), and there the charge +3 lies 0.80 eV higher. The level (+2/0) takes more than one electron at once (negative U), and there the charge +1 lies 0.12 eV higher. The level (0/−2) takes more than one electron at once (negative U), and there the charge −1 lies 0.23 eV higher.", "At a charge of +2, it has 2 O at 1.91 to 1.97 Å. At a charge of +4, it has 4 O at 1.79 Å, and 4 O atoms have moved 0.8 Å towards it. At a charge of 0, it has 2 O at 1.85 Å, and one O atom has moved 1.5 Å off its site. At a charge of −2, it has 1 O at 2.03 Å and 1 Ge at 2.44 Å, and one O atom has moved 1.5 Å away from it. At a charge of −3, with one unpaired electron and 41% of the atoms' spin on one Ge, it has 1 Ge at 2.40 Å, 3 Bi at 2.79 to 2.94 Å and 1 O at 2.84 Å, and 2 O atoms have moved 1.1 to 1.4 Å away from it.", "At a charge of 0 the defect can capture a hole from the valence-band top, which frees 2.73 eV. The atoms then rearrange, by 46.2 amu^½ Å in mass-weighted distance, and give 1.84 eV to phonons, so the emission peaks at 0.90 eV. Of that relaxation, 0.31 eV is the correction for the cell's size, mostly for the ions' polarisation beyond it. The motion and its forces are only those within the cell. An atom moves by 1.5 Å or more, so that distance is too long if a like site lies nearer. By the forces that set off that motion, the phonons' mean energy is 25 meV, and so the Huang–Rhys factor is 73. That makes the band 0.50 eV wide at half its height in the cold, and 0.75 eV at 300 K. The two states' parabolas cross 0.11 eV up, which is the classical barrier to capture without light. Any error in HSE06's gap passes into these energies. This capture is at the level (+1/0), 2.73 eV above the valence-band top and 2.22 eV below the conduction-band bottom. That isn't among the levels above, since the state at a charge of +1 misses being stable by 0.12 eV where it comes nearest. In that state, with one unpaired electron and 47% of the atoms' spin on one Ge, it has 2 O at 1.99 Å. One pair of parabolas doesn't describe so long a move, so the phonons' energy, the Huang–Rhys factor and the barrier can't be trusted. The hole is taken from its band's edge, though by this method it first traps itself in this crystal, by 0.36 eV, which would lower the zero-phonon line by as much. In our tests in GaN, this method's emission peaks were 0.15 to 0.9 eV too low.", "O₂ is taken as no richer than at 1000 K and 1 bar, and all else is at 0 K. With the Fermi level less than 1.51 eV above the valence-band top, or less than 0.08 eV below the conduction-band bottom, its energy is below zero, so it would form until it had pushed the Fermi level back.", "The size correction reaches 1.8 eV, so the energy at a charge of +4 is less sure. Its structure at a charge of −4 isn't described here, and may differ by bonds that are broken or made. Each charge's spin was chosen in PBEsol, at a k-point that splits degenerate levels, so a higher one may be the true one. Only a few of its possible places were calculated, so a lower one may have been missed. Only the nearest neighbours are listed, so longer bonds may be left out. In such a compound of Bi, HSE06's gap may be too wide as well as too narrow, and the levels' depths err with it. The edges' error also passes into the formation energies of charged states, and of those with a shallow or localised carrier.", "The remaining notes are on the crystal's structure and ground state.", "The ground state's band edges weren't searched for again with spin–orbit coupling, so its gap with that may be too wide.", "Without spin–orbit coupling, a wide gap in r²SCAN of an oxide of Bi is typically within about 10% of the measured edge of absorption."]}, "run_times": {"this_property": ["Our DFT code, HSE06 single point with band energies (38 atoms, 2×2×2 k-mesh, bands at 2 k-points): 2.6 min on 16 vCPUs (Intel Xeon).", "Our DFT code, r²SCAN single point with band energies (38 atoms, 32 k-points, bands at 4 k-points): 48 s on 4 vCPUs (Intel Xeon).", "Our DFT code, r²SCAN DFPT Γ-point phonons, permittivity and Born charges with their ground state (38 atoms, 3×3×3 k-mesh): 12 min on 16 vCPUs (Intel Xeon).", "pydefect, finite-size charge corrections, 35 runs: 2 to 4 s each on 4 vCPUs (Intel Xeon), summing to 85 s.", "Our DFT code, r²SCAN single point, 10 runs (1 k-point): from 45 s (77 atoms, charged cell) to 5.8 min (77 atoms, spin-polarised, charged cell) on 4 vCPUs (Intel Xeon), summing to 27 min.", "Its runs, timed or not, include those on the perfect crystal, and any on an element, but not those behind its hull of competing phases."]}}